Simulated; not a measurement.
{"formula": "CuNiSbS3", "space_group": "P2_12_12_1", "property": "electric field gradients and quadrupole couplings", "method": {"name": "r²SCAN", "program": "our DFT code", "known_error": "In our tests on 74 crystals, 83 quadrupole couplings of various elements lay typically 10% from the measured ones, and within 25% four times in five, though small ones can be far off."}, "notes": ["The gradients are for atoms at rest. Vzz is the tensor's principal value of largest size. A coupling is the size of eQVzz/h, for the isotope's tabulated quadrupole moment Q (Stone, IAEA, INDC(NDS)-0833, 2021). A site's number counts its element's sites in the structure's order.", "Spin–orbit coupling is left out, which can move the gradients at and beside Sb. In our tests it moved some heavy elements' by next to nothing, and Bi's in Bi₂Se₃ by over half.", "The gradient at Ni is less sure than the known error says. In our repeats of gradients over 0.3 × 10²¹ V/m² that passed our other checks, our DFT code's and VASP's sizes differed by over a quarter at 17 of 48 sites of Ni and 12 of 44 of Ir, against 4% of all others.", "The remaining notes are on the crystal's structure and ground state.", "r²SCAN puts Cu's and Ag's filled d levels too high, so such a compound's gap is typically 0.6 to 1.1 eV too narrow, and can close."], "caution": "Some of these results are doubtful; see the notes after them.", "values": {"sites": {"Cu": {"Vzz_1e21_V_per_m2": 1.91, "asymmetry": 0.24, "Vzz_axis": "at 74° to its shortest bond (to S)", "isotope": "63Cu", "quadrupole_coupling_size_MHz": 10.2, "highest_NQR_line_MHz": 5.13}, "Ni": {"Vzz_1e21_V_per_m2": -8.9, "asymmetry": 0.24, "isotope": "61Ni", "quadrupole_coupling_size_MHz": 34.9, "highest_NQR_line_MHz": 17.6}, "Sb": {"Vzz_1e21_V_per_m2": -22.5, "asymmetry": 0.42, "isotope": "121Sb", "quadrupole_coupling_size_MHz": 296, "highest_NQR_line_MHz": 85.9}, "S1": {"Vzz_1e21_V_per_m2": -7.76, "asymmetry": 0.71, "isotope": "33S", "quadrupole_coupling_size_MHz": 13.0, "highest_NQR_line_MHz": 7.04}, "S2": {"Vzz_1e21_V_per_m2": -7.42, "asymmetry": 0.97, "isotope": "33S", "quadrupole_coupling_size_MHz": 12.5, "highest_NQR_line_MHz": 7.14}, "S3": {"Vzz_1e21_V_per_m2": -3.58, "asymmetry": 0.08, "isotope": "33S", "quadrupole_coupling_size_MHz": 6.0, "highest_NQR_line_MHz": 3.0}}}, "structure": {"cell": {"a": 4.907, "b": 7.44, "c": 12.326}, "sites": [["Cu", "4a", 0.0201, 0.1209, 0.4366], ["Ni", "4a", 0.0081, 0.6291, 0.7488], ["Sb", "4a", 0.0458, 0.1275, 0.1331], ["S", "4a", 0.2146, 0.1253, 0.9094], ["S", "4a", 0.223, 0.6296, 0.9075], ["S", "4a", 0.2191, 0.3768, 0.7045]], "relaxed_in": "r²SCAN", "starting_structure": "a calculated one from the Materials Project"}, "ground_state": {"method": "r²SCAN", "program": "our DFT code", "energy_above_hull_meV_per_atom": 0, "magnetic_order": "none"}, "notes_on_the_results": {"notes": ["By Löwdin's projections, Cu's d orbitals hold 9.74 electrons, and dxy + dx²−y² − (dxz + dyz)/2 − dz² is +0.01, with z along the axis of Vzz. These counts move charge from anions to cations, so they compare only between sites with like neighbours, and to about 0.03 electron. A positive imbalance makes Vzz more positive, but uneven p orbitals, which aren't counted, often outweigh it.", "Where the asymmetry is near 1, Vzz's sign and axis say little."]}, "run_times": {"this_property": ["Our DFT code, r²SCAN single point with electric field gradients (24 atoms, 108 k-points): 32 s on 16 vCPUs (AMD EPYC).", "Our DFT code, r²SCAN single point (24 atoms, 108 k-points): 40 s on 16 vCPUs (AMD EPYC).", "Together these used 19 vCPU-minutes."]}}